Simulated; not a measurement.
{"formula": "MnVTe3", "space_group": "P2_1/m", "property": "electric field gradients and quadrupole couplings", "method": {"name": "r²SCAN+rVV10", "program": "dft", "known_error": "In our tests on 74 crystals, none a known magnet or with a U, 83 quadrupole couplings lay typically 10% from the measured ones, but small ones can be far off, and in four salts with nearly degenerate d orbitals Fe's Mössbauer splittings were mostly 1.6 to 3 times too large."}, "notes": ["The gradients are for atoms at rest. Vzz is the tensor's principal value of largest size. A coupling is the size of eQVzz/h, for the isotope's tabulated quadrupole moment Q (Stone, IAEA, INDC(NDS)-0833, 2021). A site's number counts its element's sites in the structure's order.", "Spin–orbit coupling is left out, which can move the gradients at and beside Te. In our tests it moved some heavy elements' by next to nothing, and Bi's in Bi₂Se₃ by over half.", "The gradients are those of the magnetic state, whose order, uneven filling of the orbitals or slight distortion can give a site a gradient or an asymmetry that the structure's symmetry forbids. Where it makes a site's atoms differ, the largest is given. An NQR line leaves out the hyperfine field of that order, which would split it.", "The remaining notes are on the crystal's structure and ground state.", "r²SCAN+rVV10 can give a metal moments that are too large, or that the real one lacks, and can choose the wrong order."], "caution": "Some of these results are doubtful; see the notes after them.", "structure": {"cell": {"a": 6.716, "b": 3.937, "c": 9.772, "beta": 101.98}, "sites": [["Mn", "2e", 0.1298, 0.25, 0.1614], ["V", "2e", 0.2958, 0.25, 0.5038], ["Te", "2e", 0.5351, 0.25, 0.3162], ["Te", "2e", 0.7505, 0.25, 0.999], ["Te", "2e", 0.964, 0.25, 0.6473]], "relaxed_in": "r²SCAN+rVV10", "starting_structure": "a calculated one, made by putting other elements into a structure from the Materials Project or the Crystallography Open Database and relaxing it with the learned potential PET-OMat"}, "values": {"sites": {"Mn": {"Vzz_1e21_V_per_m2": -0.63, "asymmetry": 0.28, "isotope": "55Mn", "quadrupole_coupling_size_MHz": 5.0, "highest_NQR_line_MHz": 1.48}, "V": {"Vzz_1e21_V_per_m2": 1.53, "asymmetry": 0.15, "Vzz_axis": "towards a neighbouring Te", "isotope": "51V", "quadrupole_coupling_size_MHz": 1.92, "highest_NQR_line_MHz": 0.411}, "Te1": {"Vzz_1e21_V_per_m2": 14.2, "asymmetry": 0.47}, "Te2": {"Vzz_1e21_V_per_m2": 3.65, "asymmetry": 0.91}, "Te3": {"Vzz_1e21_V_per_m2": -12.5, "asymmetry": 0.15}}}, "ground_state": {"method": "r²SCAN+rVV10", "program": "dft", "energy_above_hull_meV_per_atom": 39, "magnetic_order": "ferromagnetic"}, "notes_on_the_results": {"notes": ["By Löwdin's projections, V's d orbitals hold 3.87 electrons, and dxy + dx²−y² − (dxz + dyz)/2 − dz² is +0.13, with z along the axis of Vzz. These counts move charge from anions to cations, so they compare only between sites with like neighbours, and to about 0.03 electron. A positive imbalance makes Vzz more positive, but uneven p orbitals, which aren't counted, often outweigh it.", "At Mn, Te1, Te2 and Te3, a coarser mesh of k-points may change the gradient by up to a quarter, or by 0.04 × 10²¹ V/m² where it is small.", "Where the asymmetry is near 1, Vzz's sign and axis say little."]}, "run_times": {"this_property": ["r²SCAN+rVV10 single point with electric field gradients, 2 runs (10 atoms, spin-polarised): 1.7 min (770 k-points) and 2.7 min (1,560 k-points) on 16 vCPUs (AMD EPYC).", "r²SCAN+rVV10 single point (10 atoms, 360 k-points, spin-polarised): 61 s on 16 vCPUs (AMD EPYC).", "Together these used 87 vCPU-minutes."]}}